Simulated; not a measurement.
{"formula": "FePtSnO6", "space_group": "P4_2nm", "property": "relaxed structure and formation energy", "method": {"name": "r²SCAN+U (U = 2.5 eV on Fe)", "program": "our DFT code", "known_error": "On oxides and halides with a U in our tests, it missed measured formation enthalpies by 0.03 eV per atom and volumes by 1% on average. Its competing phases and elements may have used any of our builds. Put on one zero, their energies agreed within 0.13 meV per atom in nine of ten, but about one magnetic run in fifty ended in another state."}, "notes": ["A learned potential took the relaxation's first steps, and DFT finished it. No distortion of lower symmetry was looked for, except any that an order of spins or orbitals brings, so the crystal may be unstable against one.", "The values with spin–orbit coupling rest on a further run, with no atom moved and the spins started along c. All the others leave it out. In our tests on six compounds, our DFT code and VASP differed by 0.01 eV per atom on average in the coupling's effect on the formation energy.", "The hull is built from a list of measured and predicted phases of these elements, in the same method. Most of those were relaxed by a learned potential and then loosely by DFT, which in a few left the potential's cell as it was.", "The energies of the metals with a U, and of O₂, F₂ and Cl₂, each have a shift that is fitted to measured formation enthalpies.", "A label such as O1 counts that element's sites, in the structure's order.", "Our list of phases has no other structure of this formula, so none was compared.", "r²SCAN+U can choose the wrong magnetic order, or give one to a crystal that really has none."], "caution": "Some of these results are doubtful; see the notes after them.", "values": {"formation_energy_eV_per_atom": -1.317, "energy_above_hull_meV_per_atom": 54, "band_gap_eV": 0.0, "states_at_fermi_level_per_eV_per_atom": 0.24, "unenhanced_sommerfeld_coefficient_mJ_per_K2_per_mol_of_atoms": 0.56, "density_g_per_cm3": 7.66, "volume_Å3_per_atom": 11.22, "magnetic_order": "antiferromagnetic", "kind_of_order_is_decided_in_this_method": true, "net_moment_μB_per_formula_unit": 0.0, "formation_energy_with_spin_orbit_eV_per_atom": -1.329, "band_gap_with_spin_orbit_eV": 0.0, "states_at_fermi_level_with_spin_orbit_per_eV_per_atom": 0.24, "dimensions_of_bonding": 3, "is_polar": true, "nearest_neighbours_Å": {"Pt–O": 1.95, "Fe–O": 1.99, "Sn–O": 2.04}, "neighbours": {"Fe": "6 O (2 at 1.99, 2 at 2.00 and 2 at 2.05 Å) [FeO₆ octahedron, angles 76 to 102°]", "Pt": "6 O (2 at 1.95, 2 at 1.98 and 2 at 1.99 Å) [PtO₆ octahedron, angles 76 to 102°]", "Sn": "6 O (2 at 2.04, 2 at 2.07 and 2 at 2.08 Å) [SnO₆ octahedron, angles 76 to 103°]", "O1": "1 Pt at 1.99 Å, 1 Fe at 2.00 Å and 1 Sn at 2.04 Å", "O2": "1 Pt at 1.98 Å, 1 Fe at 1.99 Å and 1 Sn at 2.07 Å", "O3": "1 Pt at 1.95 Å, 1 Fe at 2.05 Å and 1 Sn at 2.08 Å"}, "shortest_distances_of_other_pairs_Å": {"Fe–Pt": 3.14, "Pt–Sn": 3.15, "Fe–Sn": 3.17}, "lowest_mixture_of_other_formulas": [{"formula": "PtO2", "space_group": "Pnnm", "share_of_atoms": 0.333, "formation_energy_eV_per_atom": -0.724, "structure_is_from": "the Materials Project"}, {"formula": "SnO2", "space_group": "P4_2/mnm", "share_of_atoms": 0.333, "formation_energy_eV_per_atom": -1.968, "structure_is_from": "the Materials Project"}, {"formula": "Fe2O3", "space_group": "R-3c", "share_of_atoms": 0.278, "formation_energy_eV_per_atom": -1.703, "structure_is_from": "the Materials Project"}, {"formula": "O2", "share_of_atoms": 0.056}], "energy_above_that_mixture_meV_per_atom": 54}, "structure": {"cell": {"a": 4.619, "c": 9.461}, "sites": [["Fe", "2a", 0, 0, 0], ["Pt", "2a", 0, 0, 0.3321], ["Sn", "2a", 0, 0, 0.6647], ["O", "4c", 0.188, 0.188, 0.1663], ["O", "4c", 0.1951, 0.1951, 0.4926], ["O", "4c", 0.2017, 0.2017, 0.8344]], "relaxed_in": "r²SCAN+U (U = 2.5 eV on Fe)", "before_relaxation": {"source": "a calculated one from the Alexandria database", "space_group": "P4_2nm", "cell": {"a": 4.692, "c": 9.435}, "sites": [["Fe", "2a", 0, 0, 0], ["Pt", "2a", 0, 0, 0.3332], ["Sn", "2a", 0, 0, 0.6663], ["O", "4c", 0.1844, 0.1844, 0.1624], ["O", "4c", 0.1935, 0.1935, 0.4936], ["O", "4c", 0.1973, 0.1973, 0.8376]]}}, "notes_on_the_results": {"notes": ["The states at the Fermi level are averaged over about 0.1 eV. Its bands overlap so little that this average may be what gives it most of them, so they and the Sommerfeld coefficient are only rough.", "Through its 6 O, Fe shares edges with 1 Pt and 1 Sn, and corners with 4 Pt and 4 Sn. Through its 6 O, Pt shares edges with 1 Fe and 1 Sn, and corners with 4 Fe and 4 Sn. Through its 6 O, Sn shares edges with 1 Fe and 1 Pt, and corners with 4 Fe and 4 Pt.", "The formation energy is relative to Fe's fitted energy, fcc Pt, grey Sn and O₂'s fitted energy.", "Occupations of the d shells' natural orbitals, out of 1 for each spin, with U = 2.5 eV on Fe: Fe, majority 1.00 × 3, 0.98 × 2 and minority 0.25 × 2, 0.12, 0.10, 0.04.", "The electrons with a U may settle in several states, and this is the lowest that a search found in this cell.", "It has no gap, as the valence and conduction bands overlap, by at least 0.12 eV.", "With spin–orbit coupling it has no gap, as the valence and conduction bands overlap by at least 0.08 eV. Without it there is none, as they overlap by at least 0.12 eV. The two overlaps come from different k-points, so a change in them needn't all be the coupling's.", "The crystal comes out as a metal with its U, which suits insulators: a U favours moments, and an order of charges or orbitals that would open a gap can be missed."]}, "run_times": {"relaxation_and_ground_state": ["The learned potential PET-OMat, first guess at the structure, which DFT may not use (18 atoms): 10 s on 4 vCPUs (AMD EPYC).", "Our DFT code, r²SCAN+U single point, 13 runs: from 18 s (36 atoms, 16 k-points, spin-polarised, light settings) to 53 s (18 atoms, 128 k-points, spin-polarised, light settings) on 4 vCPUs (AMD EPYC), summing to 7.1 min.", "Our DFT code, r²SCAN+U single point, 12 runs (spin-polarised): from 9 s (36 atoms, 75 k-points, light settings) to 1.9 min (36 atoms, 256 k-points) on 16 vCPUs (AMD EPYC), summing to 6.1 min.", "Our DFT code, r²SCAN+U search for the lowest filling of the orbitals, 3 runs (spin-polarised, light settings): from 16 s (18 atoms, 16 k-points) to 41 s (36 atoms, 9 k-points) on 4 vCPUs (AMD EPYC), summing to 85 s.", "Our DFT code, r²SCAN+U relaxation, 4 runs (spin-polarised): from 24 s (18 atoms, 192 k-points, 6 steps) to 90 s (36 atoms, 120 k-points, 6 steps) on 16 vCPUs (AMD EPYC), summing to 3.7 min.", "Our DFT code, r²SCAN+U single point with band energies, 4 runs (36 atoms, 256 k-points, spin-polarised): from 51 s (bands at 6 k-points) to 2.7 min (bands at 185 k-points) on 16 vCPUs (AMD EPYC), summing to 6.2 min.", "Our DFT code, r²SCAN+U single point with density of states (36 atoms, 75 k-points, 600-point k-mesh for the density of states, spin-polarised): 52 s on 16 vCPUs (AMD EPYC).", "Our DFT code, r²SCAN+U+SOC single point with density of states (36 atoms, 75 k-points, 600-point k-mesh for the density of states): 2.2 min on 16 vCPUs (AMD EPYC).", "Our DFT code, r²SCAN+U+SOC single point with band energies (36 atoms, 75 k-points, bands at 10 k-points): 52 s on 16 vCPUs (AMD EPYC).", "Together these used 5.9 vCPU-hours."]}}